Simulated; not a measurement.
{"formula": "Rb3LaPu2S6", "space_group": "C2/m", "property": "Bader charges", "method": {"name": "r²SCAN+rVV10, with Bader's analysis of the density", "program": "our DFT code", "known_error": "In our tests on over 100 crystals, our DFT code's and VASP's mean charges of an element differed by 0.01 e in the median, and by about 0.3 e at most, in perchlorates, where our DFT code's match a calculation with all the electrons."}, "notes": ["A Bader charge is not an oxidation state: in a salt it's usually smaller, and in an alloy it also counts how the atoms share the space.", "Our own script averages the atoms' charges, and gives any maximum of the density on a bond between two like atoms of a non-metal or metalloid to those atoms.", "The values leave out spin–orbit coupling.", "The remaining notes are on the crystal's structure and ground state.", "A partly filled 5f shell has several states in r²SCAN, and a calculation can end in one that is up to 0.1 eV per atom above the lowest, with another gap and another ranking of the magnetic orders.", "r²SCAN puts the filled 5f levels of plutonium too high and the empty ones too low, so the real gap may be much wider than r²SCAN's.", "r²SCAN+rVV10 can choose the wrong magnetic order, or give one to a crystal that really has none."], "caution": "The crystal's structure or ground state is in some doubt; see the notes after the results.", "values": {"mean_charges_e": {"Rb": 0.8, "La": 1.91, "Pu": 1.84, "S": -1.33}, "mean_basin_volumes_Å3": {"Rb": 28.1, "La": 21.4, "Pu": 21.0, "S": 33.5}}, "structure": {"cell": {"a": 7.315, "b": 12.583, "c": 7.96, "beta": 107.81}, "sites": [["Rb", "2a", 0, 0, 0], ["Rb", "4g", 0, 0.3348, 0], ["La", "2d", 0, 0.5, 0.5], ["Pu", "4h", 0, 0.1669, 0.5], ["S", "4i", 0.2251, 0, 0.6965], ["S", "8j", 0.236, 0.3295, 0.6975]], "relaxed_in": "r²SCAN+rVV10", "starting_structure": "a calculated one from the Alexandria database"}, "ground_state": {"method": "r²SCAN+rVV10", "program": "our DFT code", "energy_above_hull_meV_per_atom": 1, "magnetic_order": "ferromagnetic", "kind_of_order_is_decided_in_this_method": false}, "notes_on_the_results": {"notes": ["The remaining notes are on the crystal's structure and ground state.", "The ground state's moments on plutonium are the spins alone, without the orbital moments that spin–orbit coupling brings. The real moments on plutonium, and their order, may be quite different, or they may vanish.", "The magnetic order is undecided, since the lowest states are too close to rank with confidence.", "The gap depends on the order: in r²SCAN+rVV10 and on the same k-points, another state, with opposed spins and no net moment, has a gap that is 0.19 eV wider."]}, "run_times": {"this_property": ["Our DFT code, r²SCAN+rVV10 single point with Bader charges (12 atoms, 144 k-points, spin-polarised): 1.7 min on 16 vCPUs (Intel Xeon)."]}}